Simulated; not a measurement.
{"formula": "Bi3SbTe3", "space_group": "R-3m", "property": "random alloy", "of": {"alloy": "(Bi1-xSbx)4Te3", "x": 0.25}, "method": {"name": "r²SCAN+rVV10 on a special quasirandom cell of 56 atoms, at 0 K and without the entropy of mixing", "program": "The DFT code, and icet 4.0 for the arrangement", "known_error": "We have no test on such alloys, and in our tests on seven alloys with a gap and no moments, whose interaction parameters were between 0 and 0.25 eV, those lay 0.03 eV from measured or fitted values on average, usually above."}, "notes": ["Neither end member was found to have moments, and the cell was calculated without spin.", "The distances are means over each shared site's 3 or 6 nearest atoms.", "Sb is spread evenly over 2 kinds of site, though real atoms may prefer one.", "The formation energy is relative to rhombohedral Sb, rhombohedral Bi and trigonal Te."], "values": {"mixing_energy_meV_per_atom": 6.7, "interaction_parameter_eV_per_shared_site": 0.063, "formation_energy_eV_per_atom": -0.166, "density_g_per_cm3": 7.85, "volume_Å3_per_atom": 34.17, "volume_above_vegards_law_percent": 0.5, "mean_nearest_neighbour_distances_Å": {"Bi–Bi": 3.05, "Bi–Sb": 2.98, "Bi–Te": 3.16, "Sb–Sb": 2.9, "Sb–Te": 3.11}}, "structure": {"cell": {"a": 4.408, "c": 42.646}, "sites": [[{"Bi": 0.75, "Sb": 0.25}, "6c", 0, 0, 0.1477], [{"Bi": 0.75, "Sb": 0.25}, "6c", 0, 0, 0.2866], ["Te", "3a", 0, 0, 0], ["Te", "6c", 0, 0, 0.4199]], "relaxed_in": "r²SCAN+rVV10", "starting_structure": "one between the relaxed Bi4Te3 and Sb4Te3, both begun in the structure of Bi4Te3, which is a measured one from the Crystallography Open Database"}, "ground_state": {"method": "r²SCAN+rVV10", "program": "dft", "energy_above_hull_meV_per_atom": 30}, "notes_on_the_results": {"notes": ["Among measured and predicted phases the hull is of Bi4Te3 (R-3m), Bi2Te3 (R-3m) and Sb, and lies 23 meV per atom below the end members in this structure, from which the mixing energy is taken.", "The structure is the supercell's average, in Bi4Te3's symmetry, and the atoms lie up to 0.10 Å from its sites. A learned potential took the relaxation's first steps, and DFT finished it."]}, "run_times": {"this_property": ["r²SCAN+rVV10 single point, 2 runs (7 atoms, 49 k-points, spin-polarised): 9 s each on 4 vCPUs (AMD EPYC).", "r²SCAN+rVV10 relaxation, 3 runs (7 atoms): from 6 s (49 k-points, 4 steps) to 19 s (100 k-points, 8 steps) on 4 vCPUs, summing to 37 s.", "r²SCAN+rVV10 relaxation (7 atoms, 169 k-points, 7 steps): 9 s on 16 vCPUs (AMD EPYC).", "r²SCAN+rVV10 single point with band energies, 5 runs (7 atoms, 98 k-points): from 8 s (bands at 35 k-points) to 15 s (bands at 60 k-points) on 4 vCPUs (AMD EPYC), summing to 54 s.", "r²SCAN+rVV10 single point with band energies (7 atoms, 98 k-points, bands at 341 k-points): 11 s on 16 vCPUs (AMD EPYC).", "r²SCAN+rVV10 single point with density of states (7 atoms, 100 k-points, 800-point k-mesh for the density of states): 6 s on 16 vCPUs (AMD EPYC).", "r²SCAN+rVV10+SOC single point with density of states (7 atoms, 100 k-points, 800-point k-mesh for the density of states): 55 s on 16 vCPUs (AMD EPYC).", "r²SCAN+rVV10+SOC single point with band energies (7 atoms, 100 k-points, bands at 9 k-points): 8 s on 16 vCPUs (AMD EPYC).", "The learned potential PET-MAD, first guess at the structure, which DFT may not use (7 atoms): 11 s on 4 vCPUs (AMD EPYC).", "r²SCAN+rVV10 single point (7 atoms, 49 k-points, spin-polarised): 6 s on 4 vCPUs (Intel Xeon).", "r²SCAN+rVV10 single point (56 atoms, 60 k-points): 5.6 min on 16 vCPUs (Intel Xeon).", "r²SCAN+rVV10 relaxation, 2 runs (7 atoms, 100 k-points): 7 s (2 steps) and 35 s (8 steps) on 4 vCPUs (Intel Xeon).", "r²SCAN+rVV10 relaxation, 2 runs: 15 s (7 atoms, 196 k-points, 8 steps) and 5.1 min (56 atoms, 24 k-points, 7 steps) on 16 vCPUs (Intel Xeon).", "r²SCAN+rVV10 single point with band energies, 6 runs: from 10 s (7 atoms, 98 k-points, bands at 89 k-points) to 14 min (56 atoms, 18 k-points, bands at 105 k-points) on 16 vCPUs (Intel Xeon), summing to 40 min.", "r²SCAN+rVV10 single point with band energies, 3 runs (7 atoms, 98 k-points): from 9 s (bands at 41 k-points) to 12 s (bands at 50 k-points) on 4 vCPUs (Intel Xeon), summing to 33 s.", "The learned potential PET-MAD, relaxations of the shaken end members, with the choice of their supercell, 2 runs: 23 s (56 atoms) and 26 s (84 atoms) on 4 vCPUs (Intel Xeon).", "HSE06 single point with band energies, 2 runs (7 atoms, 100 k-points, bands at 6 k-points): 25 to 63 s each on 16 vCPUs.", "icet and the learned potential PET-MAD, search for a special quasirandom structure, and its relaxation to start DFT from (56 atoms): 1.9 min on 4 vCPUs (AMD EPYC).", "Together these used 15 vCPU-hours.", "Of these, the runs added for a random alloy's supercell (methods run: r²SCAN+rVV10, a learned potential, HSE06) used 14 vCPU-hours.", "A calculation may also rest on runs that weren't added for it.", "Its runs, timed or not, include those on its pure end members."]}}